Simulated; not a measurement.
{"formula": "In8As7P", "space_group": "F-43m", "property": "surface energy and band edges", "of": {"face": "(1 1 1)", "terminations": ["4 In, with 4 As at 0.89 Å beneath it as cut", "As3P, with 4 In at 0.86 Å beneath it as cut"]}, "method": {"name": "r²SCAN+rVV10 on a slab", "program": "dft"}, "notes": ["The cut breaks 4.7 In–As (2.62 Å) and 1.6 In–P (2.58 Å) bonds per nm², for the two new faces together.", "The slab's two sides differ, so its energy and stress are their means, and any pair of numbers is in the order of the terminations.", "The slab is bare and stoichiometric. A learned potential (PET-OMat) chose its cut."], "caution": "Some of these results are doubtful; see the notes after them.", "values": {"mean_surface_energy_J_per_m2": null, "ionisation_energy_eV": null, "electron_affinity_eV": null}, "structure": {"cell": {"a": 12.114}, "sites": [["In", "16e", 0.1251, 0.1251, 0.1251], ["In", "16e", 0.6228, 0.6228, 0.6228], ["As", "4a", 0, 0, 0], ["As", "24g", 0.5004, 0.25, 0.25], ["P", "4b", 0.5, 0.5, 0.5]], "relaxed_in": "r²SCAN+rVV10", "starting_structure": "an ordered model of a disordered alloy, made by putting other elements into a structure from the Materials Project or the Crystallography Open Database and relaxing it with the learned potential PET-OMat", "slab": {"atoms": 48, "thickness_A": 21.0, "surface_cell": {"a": 8.57, "b": 8.57, "gamma": 120.0}}}, "ground_state": {"method": "r²SCAN+rVV10", "program": "dft", "energy_above_hull_meV_per_atom": 2, "magnetic_order": "none"}, "notes_on_the_results": {"notes": ["As cut, the slab seems to have an electric field inside, from a polar cut or from charge that passes between its sides, and it wasn't relaxed. Another termination of this face needn't have one. Such a field tilts a slab's levels, and makes its energy depend on its thickness. So its figures are unreliable, and none is given as a value.", "The remaining notes are on the crystal's structure and ground state.", "In r²SCAN+rVV10, a gap as narrow as this crystal's is often half the real one, or less."], "on_the_method": {"known_error": "None applies, since it gives no value."}}, "run_times": {"this_property": ["The learned potential PET-OMat, first guess at the structure, which DFT may not use (16 atoms): 8 s on 4 vCPUs (AMD EPYC).", "The learned potential PET-OMat, screening and relaxations of candidate slabs, 4 runs (at most 128 atoms): from 46 s (1 face) to 2.9 min (7 faces) on 16 vCPUs, summing to 6.2 min.", "r²SCAN+rVV10 single point, 19 runs: from 23 s (32 atoms, 16 k-points, cell with vacuum) to 5.3 min (80 atoms, 28 k-points, cell with vacuum) on 16 vCPUs (AMD EPYC), summing to 34 min.", "r²SCAN+rVV10 single point, 5 runs: from 38 s (32 atoms, 4 k-points, cell with vacuum) to 64 s (16 atoms, 80 k-points) on 4 vCPUs (AMD EPYC), summing to 4.1 min.", "r²SCAN+rVV10 relaxation in a fixed cell, 4 runs (cell with vacuum): from 33 s (32 atoms, 9 k-points, 4 steps) to 1.8 min (80 atoms, 6 k-points, 5 steps) on 16 vCPUs (AMD EPYC), summing to 4.1 min.", "r²SCAN+rVV10 single point with band energies, 2 runs (cell with vacuum): 1.8 min (48 atoms, 16 k-points, bands at 16 k-points) and 4.2 min (80 atoms, 12 k-points, bands at 14 k-points) on 16 vCPUs (AMD EPYC).", "r²SCAN+rVV10 single point with band energies (16 atoms, 4×4×4 k-mesh, bands at 1 k-point): 16 s on 4 vCPUs (AMD EPYC).", "HSE06 single point (16 atoms, 4×4×4 k-mesh): 41 s on 16 vCPUs (AMD EPYC).", "HSE06 single point with band energies (16 atoms, 4×4×4 k-mesh, bands at 2 k-points): 91 s on 16 vCPUs (AMD EPYC).", "HSE06 single point, 2 runs (4 k-points, cell with vacuum): 14 min (32 atoms) and 46 min (48 atoms) on 16 vCPUs (AMD EPYC).", "Together these used 30 vCPU-hours.", "These runs were for 6 cuts of its faces together."]}}